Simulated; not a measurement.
{"formula": "Pd8BiP2", "space_group": "C2/m", "property": "Bader charges", "method": {"name": "r²SCAN, with Bader's analysis of the density", "program": "our DFT code", "known_error": "In our tests on over 100 crystals, our DFT code's and VASP's mean charges of an element differed by 0.01 e in the median, and by about 0.3 e at most, in perchlorates, where our DFT code's match a calculation with all the electrons."}, "notes": ["A Bader charge is not an oxidation state: in a salt it's usually smaller, and in an alloy it also counts how the atoms share the space.", "Our own script averages the atoms' charges, and gives any maximum of the density on a bond between two like atoms of a non-metal or metalloid to those atoms.", "Electrons between the atoms, as in an electride, count as an atom's unless the density has a maximum there.", "The values leave out spin–orbit coupling."], "structure": {"cell": {"a": 7.406, "b": 10.892, "c": 4.443, "beta": 104.02}, "sites": [["Pd", "4g", 0, 0.254, 0], ["Pd", "4i", 0.3888, 0, 0.198], ["Pd", "8j", 0.1967, 0.1349, 0.5944], ["Bi", "2a", 0, 0, 0], ["P", "4h", 0, 0.3226, 0.5]], "relaxed_in": "r²SCAN", "starting_structure": "a calculated one from the Alexandria database"}, "values": {"mean_charges_e": {"Pd": -0.08, "Bi": 0.54, "P": 0.06}, "mean_basin_volumes_Å3": {"Pd": 16.2, "Bi": 19.9, "P": 12.2}}, "ground_state": {"method": "r²SCAN", "program": "our DFT code", "energy_above_hull_meV_per_atom": 18, "magnetic_order": "none"}, "run_times": {"this_property": ["Our DFT code, r²SCAN single point with Bader charges (11 atoms, 588 k-points): 16 s on 16 vCPUs (AMD EPYC)."]}}